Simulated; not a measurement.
{"material": "amorphous Zr₀.₈P₀.₂O₁.₂₈N₀.₅₅ on GaN", "family": "amorphous insulators on GaN and silicon carbide", "design": {"channel": "GaN", "host": "Zr", "guest": "P", "share": 0.2, "nitrogen": 0.3}, "what": "one periodic stack of amorphous Zr₀.₈P₀.₂O₁.₂₈N₀.₅₅ and GaN(0001), with two interfaces", "formula": "Ga120Zr32H18N144O57P8", "method": "Quenched from the melt with the learned potential PET-MAD, and partly relaxed in r²SCAN with the channel's inner planes held. The barriers use this stack's line-up, HSE06 edges for the channel, and dielectric-dependent PBE0 edges for the vibrating glass. The channel is two mirrored halves, whose backs are capped with hydrogen and face each other across a gap.", "check_against_measurements": {"summary": "Barriers for holes were compared with 18 photoemission values from three groups, mostly of simple oxides on GaN. A change of insulator within one group's values was 0.63 eV off, against 1.03 eV for predicting no change, but among the metal oxides alone it was hardly better than predicting no change. Barriers for electrons failed the same check (1.6 eV off, no better than no change), and oxynitrides, the interface's own dipole and the other properties are unchecked.", "properties": {"barrier for holes": {"bar": "missed, with an error in a change of 0.63 eV, where 0.5 was allowed and predicting no change gives 1.03", "least_change_taken_as_resolved": "0.65 eV"}}, "failed": {"barrier for electrons": "an error in a change of 1.63 eV, against a bar of 0.50 and 1.60 for predicting no change"}}, "known_limit": "Against 12 measured cases on GaN and SiC, ten of this method's conduction edges were within about 0.8 eV, as often high as low. MgO's was about 3 eV too low, and that of an oxide of Al and Ti 1.5 eV too high. So a change in the barrier for electrons between insulators was no better than predicting none.", "caveats": ["By our own rule, a cell is partly crystallised if its cations' strongest Bragg peak is over half a perfect crystal's. Glassy ones have 0.15 to 0.4 of it, and some lie between.", "The hybrid's gaps of these glasses can miss those of real films by about 2 eV either way. Silica's is 9.9 eV against a measured 8.9 (Afanas'ev and Stesmans, 2000), and MgO's barriers on GaN are 2.3 eV for holes and 0.1 for electrons, against a measured 1.2 and 2.8 (Supardan and colleagues, 2019)."], "against_photoemission": "This very pair wasn't compared. In the check's ZrO₂ on GaN, the insulator's conduction edge over the channel's valence edge is 0.32 eV below one group's measured value, and the barrier for holes is 0.75 eV above one group's measured value. Nitrogen moves the valence edge, and this design may miss by another amount.", "quench_ps": 13.8, "partly_crystallised": false, "strongest_bragg_peak_of_the_cations": 0.275, "barriers_ev": {"electrons": 1.25, "holes": 0.031}, "r2scan_gap_at_one_k_point_ev": 1.868, "largest_force_left_ev_angstrom": 0.038, "structure_from_learned_potential": {"lattice_angstrom": [[9.567, 5.524, 0.0], [-9.567, 5.524, 0.0], [0.0, 0.0, 45.111]], "sites_fractional": [["Ga", 0.9926, 0.495, 0.6199], ["Ga", 0.1655, 0.834, 0.6209], ["Ga", 0.9981, 0.0015, 0.6171], ["Ga", 0.1652, 0.3342, 0.6235], ["Ga", 0.3214, 0.665, 0.6218], ["Ga", 0.332, 0.1637, 0.6203], ["Ga", 0.5013, 0.5048, 0.6201], ["Ga", 0.6646, 0.833, 0.6235], ["Ga", 0.5045, 0.0014, 0.6233], ["Ga", 0.6667, 0.3355, 0.6214], ["Ga", 0.8334, 0.6707, 0.6245], ["Ga", 0.8359, 0.1679, 0.6241], ["N", 0.1588, 0.6651, 0.6065], ["N", 0.336, 0.9992, 0.6076], ["N", 0.169, 0.1697, 0.6071], ["N", 0.3302, 0.5019, 0.6091], ["N", 0.494, 0.8296, 0.609], ["N", 0.4974, 0.3335, 0.6076], ["N", 0.6685, 0.6702, 0.6078], ["N", 0.8285, 0.999, 0.6071], ["N", 0.6698, 0.1691, 0.6088], ["N", 0.8284, 0.504, 0.607], ["N", 0.9992, 0.8338, 0.6075], ["N", 0.9999, 0.3308, 0.6073], ["Ga", 0.1656, 0.6664, 0.5638], ["Ga", 0.3341, 0.9997, 0.5643], ["Ga", 0.1677, 0.1681, 0.5639], ["Ga", 0.3322, 0.5, 0.5648], ["Ga", 0.4994, 0.8328, 0.5651], ["Ga", 0.5001, 0.3334, 0.5642], ["Ga", 0.6682, 0.668, 0.5647], ["Ga", 0.8315, 1.0, 0.5642], ["Ga", 0.6678, 0.1671, 0.565], ["Ga", 0.8324, 0.5011, 0.5643], ["Ga", 0.9994, 0.832, 0.5641], ["Ga", 0.9997, 0.3321, 0.5645], ["N", 0.0, 0.5, 0.5502], ["N", 0.1667, 0.8333, 0.5502], ["N", 0.0, 0.0, 0.5502], ["N", 0.1667, 0.3333, 0.5502], ["N", 0.3333, 0.6667, 0.5502], ["N", 0.3333, 0.1667, 0.5502], ["N", 0.5, 0.5, 0.5502], ["N", 0.6667, 0.8333, 0.5502], ["N", 0.5, 0.0, 0.5502], ["N", 0.6667, 0.3333, 0.5502], ["N", 0.8333, 0.6667, 0.5502], ["N", 0.8333, 0.1667, 0.5502], ["Ga", 0.0, 0.5, 0.5068], ["Ga", 0.1667, 0.8333, 0.5068], ["Ga", 0.0, 0.0, 0.5068], ["Ga", 0.1667, 0.3333, 0.5068], ["Ga", 0.3333, 0.6667, 0.5068], ["Ga", 0.3333, 0.1667, 0.5068], ["Ga", 0.5, 0.5, 0.5068], ["Ga", 0.6667, 0.8333, 0.5068], ["Ga", 0.5, 0.0, 0.5068], ["Ga", 0.6667, 0.3333, 0.5068], ["Ga", 0.8333, 0.6667, 0.5068], ["Ga", 0.8333, 0.1667, 0.5068], ["N", 0.1667, 0.6667, 0.4926], ["N", 0.3333, 1.0, 0.4926], ["N", 0.1667, 0.1667, 0.4926], ["N", 0.3333, 0.5, 0.4926], ["N", 0.5, 0.8333, 0.4926], ["N", 0.5, 0.3333, 0.4926], ["N", 0.6667, 0.6667, 0.4926], ["N", 0.8333, 1.0, 0.4926], ["N", 0.6667, 0.1667, 0.4926], ["N", 0.8333, 0.5, 0.4926], ["N", 0.0, 0.8333, 0.4926], ["N", 1.0, 0.3333, 0.4926], ["Ga", 0.1667, 0.6667, 0.4493], ["Ga", 0.3333, 1.0, 0.4493], ["Ga", 0.1667, 0.1667, 0.4493], ["Ga", 0.3333, 0.5, 0.4493], ["Ga", 0.5, 0.8333, 0.4493], ["Ga", 0.5, 0.3333, 0.4493], ["Ga", 0.6667, 0.6667, 0.4493], ["Ga", 0.8333, 1.0, 0.4493], ["Ga", 0.6667, 0.1667, 0.4493], ["Ga", 0.8333, 0.5, 0.4493], ["Ga", 0.0, 0.8333, 0.4493], ["Ga", 1.0, 0.3333, 0.4493], ["N", 0.0, 0.5, 0.4351], ["N", 0.1667, 0.8333, 0.4351], ["N", 0.0, 0.0, 0.4351], ["N", 0.1667, 0.3333, 0.4351], ["N", 0.3333, 0.6667, 0.4351], ["N", 0.3333, 0.1667, 0.4351], ["N", 0.5, 0.5, 0.4351], ["N", 0.6667, 0.8333, 0.4351], ["N", 0.5, 0.0, 0.4351], ["N", 0.6667, 0.3333, 0.4351], ["N", 0.8333, 0.6667, 0.4351], ["N", 0.8333, 0.1667, 0.4351], ["Ga", 0.0, 0.5, 0.3917], ["Ga", 0.1667, 0.8333, 0.3917], ["Ga", 0.0, 0.0, 0.3917], ["Ga", 0.1667, 0.3333, 0.3917], ["Ga", 0.3333, 0.6667, 0.3917], ["Ga", 0.3333, 0.1667, 0.3917], ["Ga", 0.5, 0.5, 0.3917], ["Ga", 0.6667, 0.8333, 0.3917], ["Ga", 0.5, 0.0, 0.3917], ["Ga", 0.6667, 0.3333, 0.3917], ["Ga", 0.8333, 0.6667, 0.3917], ["Ga", 0.8333, 0.1667, 0.3917], ["N", 0.1667, 0.6667, 0.3775], ["N", 0.3333, 1.0, 0.3775], ["N", 0.1667, 0.1667, 0.3775], ["N", 0.3333, 0.5, 0.3775], ["N", 0.5, 0.8333, 0.3775], ["N", 0.5, 0.3333, 0.3775], ["N", 0.6667, 0.6667, 0.3775], ["N", 0.8333, 1.0, 0.3775], ["N", 0.6667, 0.1667, 0.3775], ["N", 0.8333, 0.5, 0.3775], ["N", 0.0, 0.8333, 0.3775], ["N", 1.0, 0.3333, 0.3775], ["H", 0.3333, 1.0, 0.3549], ["H", 0.1667, 0.1667, 0.3549], ["H", 0.3333, 0.5, 0.3549], ["H", 0.5, 0.8333, 0.3549], ["H", 0.6667, 0.6667, 0.3549], ["H", 0.6667, 0.1667, 0.3549], ["H", 0.8333, 0.5, 0.3549], ["H", 0.0, 0.8333, 0.3549], ["H", 1.0, 0.3333, 0.3549], ["Ga", 0.0005, 0.5031, 0.0007], ["Ga", 0.1647, 0.8351, 0.0022], ["Ga", 0.9943, 0.9934, 0.9969], ["Ga", 0.1672, 0.3327, 0.0074], ["Ga", 0.3314, 0.6678, 0.9993], ["Ga", 0.3326, 0.167, 0.0], ["Ga", 0.4979, 0.4982, 0.9985], ["Ga", 0.6675, 0.8284, 0.0006], ["Ga", 0.5031, 0.998, 0.0004], ["Ga", 0.6625, 0.3317, 0.9999], ["Ga", 0.833, 0.6624, 0.9976], ["Ga", 0.8311, 0.1623, 0.0028], ["N", 0.1666, 0.6682, 0.0149], ["N", 0.3368, 0.0017, 0.0136], ["N", 0.1615, 0.1614, 0.0134], ["N", 0.3323, 0.5011, 0.0147], ["N", 0.4999, 0.8308, 0.0147], ["N", 0.4969, 0.3325, 0.0143], ["N", 0.6662, 0.6618, 0.0136], ["N", 0.8346, 0.9963, 0.0149], ["N", 0.6657, 0.1673, 0.0146], ["N", 0.8309, 0.4958, 0.0143], ["N", 0.996, 0.8318, 0.0139], ["N", 0.9989, 0.333, 0.0137], ["Ga", 0.1672, 0.667, 0.0579], ["Ga", 0.3345, 0.0004, 0.0575], ["Ga", 0.1655, 0.1636, 0.0579], ["Ga", 0.3356, 0.5023, 0.0583], ["Ga", 0.5003, 0.8331, 0.0576], ["Ga", 0.5001, 0.3338, 0.0574], ["Ga", 0.6672, 0.666, 0.057], ["Ga", 0.8339, 0.9985, 0.0578], ["Ga", 0.6658, 0.1671, 0.0579], ["Ga", 0.8326, 0.4999, 0.0573], ["Ga", 0.9983, 0.8327, 0.0572], ["Ga", 0.9986, 0.3338, 0.0585], ["N", 0.0, 0.5, 0.0718], ["N", 0.1667, 0.8333, 0.0718], ["N", 0.0, 0.0, 0.0718], ["N", 0.1667, 0.3333, 0.0718], ["N", 0.3333, 0.6667, 0.0718], ["N", 0.3333, 0.1667, 0.0718], ["N", 0.5, 0.5, 0.0718], ["N", 0.6667, 0.8333, 0.0718], ["N", 0.5, 0.0, 0.0718], ["N", 0.6667, 0.3333, 0.0718], ["N", 0.8333, 0.6667, 0.0718], ["N", 0.8333, 0.1667, 0.0718], ["Ga", 0.0, 0.5, 0.1151], ["Ga", 0.1667, 0.8333, 0.1151], ["Ga", 0.0, 0.0, 0.1151], ["Ga", 0.1667, 0.3333, 0.1151], ["Ga", 0.3333, 0.6667, 0.1151], ["Ga", 0.3333, 0.1667, 0.1151], ["Ga", 0.5, 0.5, 0.1151], ["Ga", 0.6667, 0.8333, 0.1151], ["Ga", 0.5, 0.0, 0.1151], ["Ga", 0.6667, 0.3333, 0.1151], ["Ga", 0.8333, 0.6667, 0.1151], ["Ga", 0.8333, 0.1667, 0.1151], ["N", 0.1667, 0.6667, 0.1293], ["N", 0.3333, 1.0, 0.1293], ["N", 0.1667, 0.1667, 0.1293], ["N", 0.3333, 0.5, 0.1293], ["N", 0.5, 0.8333, 0.1293], ["N", 0.5, 0.3333, 0.1293], ["N", 0.6667, 0.6667, 0.1293], ["N", 0.8333, 1.0, 0.1293], ["N", 0.6667, 0.1667, 0.1293], ["N", 0.8333, 0.5, 0.1293], ["N", 0.0, 0.8333, 0.1293], ["N", 1.0, 0.3333, 0.1293], ["Ga", 0.1667, 0.6667, 0.1727], ["Ga", 0.3333, 1.0, 0.1727], ["Ga", 0.1667, 0.1667, 0.1727], ["Ga", 0.3333, 0.5, 0.1727], ["Ga", 0.5, 0.8333, 0.1727], ["Ga", 0.5, 0.3333, 0.1727], ["Ga", 0.6667, 0.6667, 0.1727], ["Ga", 0.8333, 1.0, 0.1727], ["Ga", 0.6667, 0.1667, 0.1727], ["Ga", 0.8333, 0.5, 0.1727], ["Ga", 0.0, 0.8333, 0.1727], ["Ga", 1.0, 0.3333, 0.1727], ["N", 0.0, 0.5, 0.1869], ["N", 0.1667, 0.8333, 0.1869], ["N", 0.0, 0.0, 0.1869], ["N", 0.1667, 0.3333, 0.1869], ["N", 0.3333, 0.6667, 0.1869], ["N", 0.3333, 0.1667, 0.1869], ["N", 0.5, 0.5, 0.1869], ["N", 0.6667, 0.8333, 0.1869], ["N", 0.5, 0.0, 0.1869], ["N", 0.6667, 0.3333, 0.1869], ["N", 0.8333, 0.6667, 0.1869], ["N", 0.8333, 0.1667, 0.1869], ["Ga", 0.0, 0.5, 0.2303], ["Ga", 0.1667, 0.8333, 0.2303], ["Ga", 0.0, 0.0, 0.2303], ["Ga", 0.1667, 0.3333, 0.2303], ["Ga", 0.3333, 0.6667, 0.2303], ["Ga", 0.3333, 0.1667, 0.2303], ["Ga", 0.5, 0.5, 0.2303], ["Ga", 0.6667, 0.8333, 0.2303], ["Ga", 0.5, 0.0, 0.2303], ["Ga", 0.6667, 0.3333, 0.2303], ["Ga", 0.8333, 0.6667, 0.2303], ["Ga", 0.8333, 0.1667, 0.2303], ["N", 0.1667, 0.6667, 0.2445], ["N", 0.3333, 1.0, 0.2445], ["N", 0.1667, 0.1667, 0.2445], ["N", 0.3333, 0.5, 0.2445], ["N", 0.5, 0.8333, 0.2445], ["N", 0.5, 0.3333, 0.2445], ["N", 0.6667, 0.6667, 0.2445], ["N", 0.8333, 1.0, 0.2445], ["N", 0.6667, 0.1667, 0.2445], ["N", 0.8333, 0.5, 0.2445], ["N", 0.0, 0.8333, 0.2445], ["N", 1.0, 0.3333, 0.2445], ["H", 0.3333, 1.0, 0.2671], ["H", 0.1667, 0.1667, 0.2671], ["H", 0.3333, 0.5, 0.2671], ["H", 0.5, 0.8333, 0.2671], ["H", 0.6667, 0.6667, 0.2671], ["H", 0.6667, 0.1667, 0.2671], ["H", 0.8333, 0.5, 0.2671], ["H", 0.0, 0.8333, 0.2671], ["H", 1.0, 0.3333, 0.2671], ["Zr", 0.8854, 0.9228, 0.9141], ["Zr", 0.2185, 0.6413, 0.8096], ["N", 0.5855, 0.0706, 0.8081], ["N", 0.8565, 0.1389, 0.6662], ["P", 0.681, 0.9947, 0.9501], ["Zr", 0.3023, 0.2343, 0.7647], ["O", 0.1062, 0.3673, 0.8749], ["N", 0.7259, 0.6809, 0.8266], ["O", 0.0006, 0.9823, 0.9553], ["Zr", 0.1242, 0.8514, 0.7633], ["N", 0.9402, 0.8744, 0.7847], ["Zr", 0.8295, 0.4781, 0.9347], ["O", 0.007, 0.9048, 0.8398], ["N", 0.2638, 0.8722, 0.906], ["N", 0.8442, 0.6862, 0.6676], ["O", 0.0573, 0.6404, 0.701], ["O", 0.8338, 0.4445, 0.7282], ["O", 0.6216, 0.9263, 0.8488], ["Zr", 0.7028, 0.5657, 0.867], ["O", 0.4186, 0.652, 0.896], ["P", 0.0381, 0.9896, 0.8087], ["O", 0.6247, 0.2509, 0.7619], ["O", 0.0886, 0.1074, 0.9048], ["O", 0.0202, 0.6042, 0.9054], ["O", 0.8273, 0.2718, 0.844], ["N", 0.1911, 0.0552, 0.7945], ["O", 0.2455, 0.2592, 0.8439], ["O", 0.5066, 0.5054, 0.6615], ["O", 0.8395, 0.6396, 0.9579], ["Zr", 0.735, 0.1431, 0.8818], ["O", 0.7649, 0.4653, 0.7964], ["O", 0.2038, 0.5423, 0.7262], ["O", 0.2333, 0.6293, 0.6619], ["N", 0.1378, 0.2557, 0.756], ["P", 0.0058, 0.156, 0.6746], ["N", 0.6487, 0.8522, 0.7995], ["N", 0.3753, 0.1456, 0.9034], ["O", 0.3223, 0.1706, 0.9591], ["N", 0.9001, 0.6003, 0.8528], ["Zr", 0.6731, 0.9896, 0.6901], ["O", 0.4054, 0.6347, 0.7739], ["O", 0.5422, 0.0097, 0.7328], ["Zr", 0.0315, 0.5204, 0.7471], ["O", 0.3431, 0.2942, 0.7195], ["N", 0.3272, 0.6727, 0.9574], ["Zr", 0.4139, 0.2606, 0.8604], ["O", 0.8126, 0.1252, 0.9625], ["O", 0.6495, 0.3362, 0.9584], ["O", 0.4771, 0.4086, 0.7766], ["O", 0.9765, 0.0828, 0.8198], ["Zr", 0.6987, 0.4819, 0.7544], ["Zr", 0.325, 0.5007, 0.8675], ["P", 0.5718, 0.9247, 0.816], ["O", 0.3755, 0.0618, 0.7607], ["O", 0.7089, 0.0002, 0.9166], ["P", 0.1884, 0.7155, 0.6809], ["O", 0.7474, 0.7676, 0.8834], ["O", 0.8339, 0.8092, 0.7186], ["O", 0.424, 0.5694, 0.7096], ["O", 0.2226, 0.7343, 0.7595], ["Zr", 0.3528, 0.0007, 0.8128], ["N", 0.1679, 0.6246, 0.8547], ["O", 0.5494, 0.0016, 0.9592], ["Zr", 0.1758, 0.699, 0.9372], ["O", 0.9479, 0.6573, 0.7614], ["N", 0.0279, 0.1211, 0.7081], ["Zr", 0.5273, 0.5878, 0.8025], ["O", 0.4077, 0.8351, 0.8139], ["N", 0.1441, 0.3016, 0.6655], ["N", 0.138, 0.7902, 0.8117], ["O", 0.4588, 0.2158, 0.8167], ["O", 0.3503, 0.1546, 0.6625], ["N", 0.3096, 0.9991, 0.8563], ["Zr", 0.7786, 0.8743, 0.8414], ["Zr", 0.9942, 0.8734, 0.6911], ["O", 0.0113, 0.5215, 0.96], ["Zr", 0.4851, 0.6642, 0.9373], ["P", 0.5186, 0.1267, 0.7438], ["Zr", 0.4837, 0.3439, 0.9324], ["O", 0.3548, 0.5712, 0.826], ["O", 0.1524, 0.9311, 0.7209], ["Zr", 0.7674, 0.869, 0.7595], ["O", 0.0511, 0.4843, 0.7889], ["N", 0.5268, 0.0108, 0.6656], ["Zr", 0.8994, 0.6742, 0.8093], ["O", 0.3151, 0.8011, 0.7025], ["O", 0.0112, 0.8528, 0.9034], ["Zr", 0.2192, 0.3812, 0.7101], ["N", 0.1762, 0.839, 0.6637], ["O", 0.6729, 0.4847, 0.9098], ["N", 0.4744, 0.4931, 0.957], ["N", 0.6568, 0.83, 0.6653], ["Zr", 0.8339, 0.5019, 0.6845], ["O", 0.391, 0.3846, 0.8955], ["O", 0.0127, 0.0225, 0.6592], ["Zr", 0.6715, 0.2787, 0.8181], ["Zr", 0.1115, 0.7755, 0.8647], ["Zr", 0.3677, 0.0038, 0.687], ["Zr", 0.9671, 0.4552, 0.87], ["Zr", 0.1847, 0.0075, 0.9304], ["O", 0.863, 0.04, 0.875], ["Zr", 0.3926, 0.7084, 0.7366], ["O", 0.6822, 0.6466, 0.7663], ["O", 0.5012, 0.4808, 0.8462], ["O", 0.6528, 0.3499, 0.6629], ["Zr", 0.6361, 0.6802, 0.6941], ["O", 0.5266, 0.0429, 0.8872], ["O", 0.9389, 0.4533, 0.6583], ["P", 0.3758, 0.0112, 0.8892], ["O", 0.6411, 0.4926, 0.7107], ["O", 0.9905, 0.3173, 0.7253], ["N", 0.8315, 0.3205, 0.9036], ["O", 0.6093, 0.8207, 0.724], ["P", 0.9887, 0.183, 0.7383], ["N", 0.8465, 0.071, 0.7515], ["O", 0.6308, 0.3419, 0.858], ["N", 0.6696, 0.8451, 0.9579], ["Zr", 0.4824, 0.3417, 0.6847], ["O", 0.1693, 0.8502, 0.961], ["O", 0.4965, 0.1863, 0.7141], ["Zr", 0.0683, 0.1779, 0.8657]]}, "structure_after_r2scan": {"lattice_angstrom": [[9.567, 5.524, 0.0], [-9.567, 5.524, 0.0], [0.0, 0.0, 45.111]], "sites_fractional": [["Ga", 0.9933, 0.4953, 0.62], ["Ga", 0.1662, 0.8345, 0.621], ["Ga", 0.9987, 0.0026, 0.6175], ["Ga", 0.1657, 0.3352, 0.6239], ["Ga", 0.3221, 0.6657, 0.6219], ["Ga", 0.3327, 0.1648, 0.6205], ["Ga", 0.5018, 0.5052, 0.6205], ["Ga", 0.6645, 0.8332, 0.6235], ["Ga", 0.5045, 0.0021, 0.6234], ["Ga", 0.6674, 0.3362, 0.6216], ["Ga", 0.8345, 0.6719, 0.6248], ["Ga", 0.8366, 0.1685, 0.6242], ["N", 0.1594, 0.6655, 0.6065], ["N", 0.3364, 0.0003, 0.6075], ["N", 0.1694, 0.1705, 0.6073], ["N", 0.3307, 0.5024, 0.6091], ["N", 0.4943, 0.8303, 0.6088], ["N", 0.4982, 0.3343, 0.6076], ["N", 0.669, 0.6703, 0.6079], ["N", 0.8292, 0.9996, 0.6071], ["N", 0.6708, 0.1699, 0.6088], ["N", 0.8291, 0.5046, 0.6071], ["N", 0.0003, 0.8356, 0.6075], ["N", 0.0005, 0.3311, 0.6073], ["Ga", 0.1656, 0.6664, 0.5639], ["Ga", 0.3343, 0.9999, 0.5644], ["Ga", 0.1678, 0.1683, 0.5641], ["Ga", 0.3322, 0.5, 0.565], ["Ga", 0.4993, 0.8329, 0.5651], ["Ga", 0.5002, 0.3335, 0.5644], ["Ga", 0.6683, 0.668, 0.5648], ["Ga", 0.8315, 1.0, 0.5643], ["Ga", 0.6679, 0.1672, 0.5651], ["Ga", 0.8325, 0.5013, 0.5645], ["Ga", 0.9994, 0.8322, 0.5643], ["Ga", 0.9998, 0.3321, 0.5646], ["N", 0.0, 0.5, 0.5502], ["N", 0.1667, 0.8333, 0.5502], ["N", 0.0, 0.0, 0.5502], ["N", 0.1667, 0.3333, 0.5502], ["N", 0.3333, 0.6667, 0.5502], ["N", 0.3333, 0.1667, 0.5502], ["N", 0.5, 0.5, 0.5502], ["N", 0.6667, 0.8333, 0.5502], ["N", 0.5, 0.0, 0.5502], ["N", 0.6667, 0.3333, 0.5502], ["N", 0.8333, 0.6667, 0.5502], ["N", 0.8333, 0.1667, 0.5502], ["Ga", 0.0, 0.5, 0.5068], ["Ga", 0.1667, 0.8333, 0.5068], ["Ga", 0.0, 0.0, 0.5068], ["Ga", 0.1667, 0.3333, 0.5068], ["Ga", 0.3333, 0.6667, 0.5068], ["Ga", 0.3333, 0.1667, 0.5068], ["Ga", 0.5, 0.5, 0.5068], ["Ga", 0.6667, 0.8333, 0.5068], ["Ga", 0.5, 0.0, 0.5068], ["Ga", 0.6667, 0.3333, 0.5068], ["Ga", 0.8333, 0.6667, 0.5068], ["Ga", 0.8333, 0.1667, 0.5068], ["N", 0.1667, 0.6667, 0.4926], ["N", 0.3333, 1.0, 0.4926], ["N", 0.1667, 0.1667, 0.4926], ["N", 0.3333, 0.5, 0.4926], ["N", 0.5, 0.8333, 0.4926], ["N", 0.5, 0.3333, 0.4926], ["N", 0.6667, 0.6667, 0.4926], ["N", 0.8333, 1.0, 0.4926], ["N", 0.6667, 0.1667, 0.4926], ["N", 0.8333, 0.5, 0.4926], ["N", 0.0, 0.8333, 0.4926], ["N", 1.0, 0.3333, 0.4926], ["Ga", 0.1667, 0.6667, 0.4493], ["Ga", 0.3333, 1.0, 0.4493], ["Ga", 0.1667, 0.1667, 0.4493], ["Ga", 0.3333, 0.5, 0.4493], ["Ga", 0.5, 0.8333, 0.4493], ["Ga", 0.5, 0.3333, 0.4493], ["Ga", 0.6667, 0.6667, 0.4493], ["Ga", 0.8333, 1.0, 0.4493], ["Ga", 0.6667, 0.1667, 0.4493], ["Ga", 0.8333, 0.5, 0.4493], ["Ga", 0.0, 0.8333, 0.4493], ["Ga", 1.0, 0.3333, 0.4493], ["N", 0.0, 0.5, 0.4351], ["N", 0.1667, 0.8333, 0.4351], ["N", 0.0, 0.0, 0.4351], ["N", 0.1667, 0.3333, 0.4351], ["N", 0.3333, 0.6667, 0.4351], ["N", 0.3333, 0.1667, 0.4351], ["N", 0.5, 0.5, 0.4351], ["N", 0.6667, 0.8333, 0.4351], ["N", 0.5, 0.0, 0.4351], ["N", 0.6667, 0.3333, 0.4351], ["N", 0.8333, 0.6667, 0.4351], ["N", 0.8333, 0.1667, 0.4351], ["Ga", 0.0, 0.5, 0.3917], ["Ga", 0.1667, 0.8333, 0.3917], ["Ga", 0.0, 0.0, 0.3917], ["Ga", 0.1667, 0.3333, 0.3917], ["Ga", 0.3333, 0.6667, 0.3917], ["Ga", 0.3333, 0.1667, 0.3917], ["Ga", 0.5, 0.5, 0.3917], ["Ga", 0.6667, 0.8333, 0.3917], ["Ga", 0.5, 0.0, 0.3917], ["Ga", 0.6667, 0.3333, 0.3917], ["Ga", 0.8333, 0.6667, 0.3917], ["Ga", 0.8333, 0.1667, 0.3917], ["N", 0.1667, 0.6667, 0.3775], ["N", 0.3333, 1.0, 0.3775], ["N", 0.1667, 0.1667, 0.3775], ["N", 0.3333, 0.5, 0.3775], ["N", 0.5, 0.8333, 0.3775], ["N", 0.5, 0.3333, 0.3775], ["N", 0.6667, 0.6667, 0.3775], ["N", 0.8333, 1.0, 0.3775], ["N", 0.6667, 0.1667, 0.3775], ["N", 0.8333, 0.5, 0.3775], ["N", 0.0, 0.8333, 0.3775], ["N", 1.0, 0.3333, 0.3775], ["H", 0.3333, 1.0, 0.3549], ["H", 0.1667, 0.1667, 0.3549], ["H", 0.3333, 0.5, 0.3549], ["H", 0.5, 0.8333, 0.3549], ["H", 0.6667, 0.6667, 0.3549], ["H", 0.6667, 0.1667, 0.3549], ["H", 0.8333, 0.5, 0.3549], ["H", 0.0, 0.8333, 0.3549], ["H", 1.0, 0.3333, 0.3549], ["Ga", 0.0032, 0.5045, 0.0003], ["Ga", 0.1667, 0.8349, 0.0016], ["Ga", 0.9968, 0.9939, 0.997], ["Ga", 0.1692, 0.3333, 0.0066], ["Ga", 0.3342, 0.6683, 0.9992], ["Ga", 0.3353, 0.1676, 0.9998], ["Ga", 0.5, 0.4984, 0.9983], ["Ga", 0.6691, 0.8286, 0.0004], ["Ga", 0.5049, 0.9981, 0.0002], ["Ga", 0.6657, 0.3326, 0.9995], ["Ga", 0.8353, 0.663, 0.9973], ["Ga", 0.8325, 0.1621, 0.0025], ["N", 0.1691, 0.6689, 0.0149], ["N", 0.3387, 0.0017, 0.0136], ["N", 0.164, 0.1624, 0.0134], ["N", 0.3341, 0.5011, 0.0148], ["N", 0.5023, 0.8318, 0.0148], ["N", 0.4997, 0.3329, 0.0143], ["N", 0.6685, 0.6627, 0.0136], ["N", 0.8365, 0.9966, 0.0149], ["N", 0.6675, 0.1675, 0.0146], ["N", 0.8336, 0.4966, 0.0143], ["N", 0.9987, 0.8322, 0.0139], ["N", 0.0005, 0.3331, 0.0136], ["Ga", 0.1674, 0.6672, 0.0577], ["Ga", 0.3346, 0.0003, 0.0572], ["Ga", 0.1657, 0.1638, 0.0577], ["Ga", 0.3356, 0.5023, 0.0581], ["Ga", 0.5005, 0.8333, 0.0575], ["Ga", 0.5004, 0.3339, 0.0572], ["Ga", 0.6675, 0.6661, 0.0568], ["Ga", 0.8339, 0.9984, 0.0576], ["Ga", 0.6659, 0.1672, 0.0576], ["Ga", 0.8328, 0.5, 0.0571], ["Ga", 0.9986, 0.8326, 0.0569], ["Ga", 0.9988, 0.3339, 0.0581], ["N", 0.0, 0.5, 0.0718], ["N", 0.1667, 0.8333, 0.0718], ["N", 0.0, 0.0, 0.0718], ["N", 0.1667, 0.3333, 0.0718], ["N", 0.3333, 0.6667, 0.0718], ["N", 0.3333, 0.1667, 0.0718], ["N", 0.5, 0.5, 0.0718], ["N", 0.6667, 0.8333, 0.0718], ["N", 0.5, 0.0, 0.0718], ["N", 0.6667, 0.3333, 0.0718], ["N", 0.8333, 0.6667, 0.0718], ["N", 0.8333, 0.1667, 0.0718], ["Ga", 0.0, 0.5, 0.1151], ["Ga", 0.1667, 0.8333, 0.1151], ["Ga", 0.0, 0.0, 0.1151], ["Ga", 0.1667, 0.3333, 0.1151], ["Ga", 0.3333, 0.6667, 0.1151], ["Ga", 0.3333, 0.1667, 0.1151], ["Ga", 0.5, 0.5, 0.1151], ["Ga", 0.6667, 0.8333, 0.1151], ["Ga", 0.5, 0.0, 0.1151], ["Ga", 0.6667, 0.3333, 0.1151], ["Ga", 0.8333, 0.6667, 0.1151], ["Ga", 0.8333, 0.1667, 0.1151], ["N", 0.1667, 0.6667, 0.1293], ["N", 0.3333, 1.0, 0.1293], ["N", 0.1667, 0.1667, 0.1293], ["N", 0.3333, 0.5, 0.1293], ["N", 0.5, 0.8333, 0.1293], ["N", 0.5, 0.3333, 0.1293], ["N", 0.6667, 0.6667, 0.1293], ["N", 0.8333, 1.0, 0.1293], ["N", 0.6667, 0.1667, 0.1293], ["N", 0.8333, 0.5, 0.1293], ["N", 0.0, 0.8333, 0.1293], ["N", 1.0, 0.3333, 0.1293], ["Ga", 0.1667, 0.6667, 0.1727], ["Ga", 0.3333, 1.0, 0.1727], ["Ga", 0.1667, 0.1667, 0.1727], ["Ga", 0.3333, 0.5, 0.1727], ["Ga", 0.5, 0.8333, 0.1727], ["Ga", 0.5, 0.3333, 0.1727], ["Ga", 0.6667, 0.6667, 0.1727], ["Ga", 0.8333, 1.0, 0.1727], ["Ga", 0.6667, 0.1667, 0.1727], ["Ga", 0.8333, 0.5, 0.1727], ["Ga", 0.0, 0.8333, 0.1727], ["Ga", 1.0, 0.3333, 0.1727], ["N", 0.0, 0.5, 0.1869], ["N", 0.1667, 0.8333, 0.1869], ["N", 0.0, 0.0, 0.1869], ["N", 0.1667, 0.3333, 0.1869], ["N", 0.3333, 0.6667, 0.1869], ["N", 0.3333, 0.1667, 0.1869], ["N", 0.5, 0.5, 0.1869], ["N", 0.6667, 0.8333, 0.1869], ["N", 0.5, 0.0, 0.1869], ["N", 0.6667, 0.3333, 0.1869], ["N", 0.8333, 0.6667, 0.1869], ["N", 0.8333, 0.1667, 0.1869], ["Ga", 0.0, 0.5, 0.2303], ["Ga", 0.1667, 0.8333, 0.2303], ["Ga", 0.0, 0.0, 0.2303], ["Ga", 0.1667, 0.3333, 0.2303], ["Ga", 0.3333, 0.6667, 0.2303], ["Ga", 0.3333, 0.1667, 0.2303], ["Ga", 0.5, 0.5, 0.2303], ["Ga", 0.6667, 0.8333, 0.2303], ["Ga", 0.5, 0.0, 0.2303], ["Ga", 0.6667, 0.3333, 0.2303], ["Ga", 0.8333, 0.6667, 0.2303], ["Ga", 0.8333, 0.1667, 0.2303], ["N", 0.1667, 0.6667, 0.2445], ["N", 0.3333, 1.0, 0.2445], ["N", 0.1667, 0.1667, 0.2445], ["N", 0.3333, 0.5, 0.2445], ["N", 0.5, 0.8333, 0.2445], ["N", 0.5, 0.3333, 0.2445], ["N", 0.6667, 0.6667, 0.2445], ["N", 0.8333, 1.0, 0.2445], ["N", 0.6667, 0.1667, 0.2445], ["N", 0.8333, 0.5, 0.2445], ["N", 0.0, 0.8333, 0.2445], ["N", 1.0, 0.3333, 0.2445], ["H", 0.3333, 1.0, 0.2671], ["H", 0.1667, 0.1667, 0.2671], ["H", 0.3333, 0.5, 0.2671], ["H", 0.5, 0.8333, 0.2671], ["H", 0.6667, 0.6667, 0.2671], ["H", 0.6667, 0.1667, 0.2671], ["H", 0.8333, 0.5, 0.2671], ["H", 0.0, 0.8333, 0.2671], ["H", 1.0, 0.3333, 0.2671], ["Zr", 0.8886, 0.9226, 0.9147], ["Zr", 0.2279, 0.6462, 0.8086], ["N", 0.5888, 0.0728, 0.8065], ["N", 0.8554, 0.1382, 0.6662], ["P", 0.6816, 0.9931, 0.95], ["Zr", 0.3095, 0.2382, 0.7653], ["O", 0.112, 0.3694, 0.8754], ["N", 0.7312, 0.6835, 0.827], ["O", 0.0054, 0.9841, 0.9559], ["Zr", 0.1302, 0.8559, 0.7636], ["N", 0.9453, 0.878, 0.785], ["Zr", 0.8374, 0.4812, 0.934], ["O", 0.0128, 0.9059, 0.8397], ["N", 0.2681, 0.8755, 0.9056], ["N", 0.8469, 0.6877, 0.6676], ["O", 0.0604, 0.6409, 0.7006], ["O", 0.838, 0.4493, 0.7284], ["O", 0.6361, 0.9423, 0.8486], ["Zr", 0.7088, 0.5683, 0.867], ["O", 0.4106, 0.651, 0.8966], ["P", 0.0443, 0.9932, 0.809], ["O", 0.6285, 0.2559, 0.7613], ["O", 0.0944, 0.1085, 0.9054], ["O", 0.0273, 0.6055, 0.9051], ["O", 0.8316, 0.2736, 0.8443], ["N", 0.1973, 0.0587, 0.7948], ["O", 0.2527, 0.266, 0.8453], ["O", 0.5069, 0.5055, 0.6616], ["O", 0.843, 0.6414, 0.958], ["Zr", 0.7399, 0.1444, 0.8822], ["O", 0.7699, 0.4685, 0.7962], ["O", 0.209, 0.5459, 0.7258], ["O", 0.2371, 0.6324, 0.6617], ["N", 0.1467, 0.2623, 0.7557], ["P", 0.0056, 0.1573, 0.675], ["N", 0.6525, 0.8527, 0.8003], ["N", 0.3797, 0.149, 0.9035], ["O", 0.3279, 0.1715, 0.9592], ["N", 0.9066, 0.604, 0.8528], ["Zr", 0.6699, 0.9888, 0.6894], ["O", 0.4086, 0.6426, 0.7745], ["O", 0.5459, 0.0118, 0.7333], ["Zr", 0.0369, 0.5252, 0.7468], ["O", 0.3476, 0.2951, 0.7195], ["N", 0.3336, 0.673, 0.9575], ["Zr", 0.4219, 0.2629, 0.86], ["O", 0.813, 0.1233, 0.9624], ["O", 0.6566, 0.3378, 0.9584], ["O", 0.4822, 0.4148, 0.7769], ["O", 0.9841, 0.0864, 0.8206], ["Zr", 0.7032, 0.4861, 0.7547], ["Zr", 0.3294, 0.4985, 0.8676], ["P", 0.5788, 0.9304, 0.8162], ["O", 0.3796, 0.0675, 0.7602], ["O", 0.7088, 0.9989, 0.9167], ["P", 0.1915, 0.718, 0.6807], ["O", 0.7486, 0.7684, 0.8839], ["O", 0.8373, 0.8115, 0.7188], ["O", 0.4297, 0.571, 0.7106], ["O", 0.2304, 0.74, 0.7592], ["Zr", 0.3597, 0.0045, 0.8129], ["N", 0.1704, 0.6261, 0.8539], ["O", 0.5507, 0.0009, 0.9592], ["Zr", 0.1852, 0.7009, 0.9362], ["O", 0.955, 0.6629, 0.7614], ["N", 0.027, 0.1238, 0.7086], ["Zr", 0.532, 0.5922, 0.8029], ["O", 0.4151, 0.8385, 0.8167], ["N", 0.144, 0.3022, 0.6658], ["N", 0.146, 0.7938, 0.8111], ["O", 0.4663, 0.2213, 0.8162], ["O", 0.3516, 0.1564, 0.6624], ["N", 0.3211, 0.0053, 0.8561], ["Zr", 0.7853, 0.8779, 0.8418], ["Zr", 0.9959, 0.8754, 0.6914], ["O", 0.0181, 0.5254, 0.9599], ["Zr", 0.4877, 0.6611, 0.9366], ["P", 0.5231, 0.1303, 0.7436], ["Zr", 0.4903, 0.3444, 0.9323], ["O", 0.3592, 0.5719, 0.8264], ["O", 0.1566, 0.9332, 0.7205], ["Zr", 0.7728, 0.8732, 0.7602], ["O", 0.0589, 0.4899, 0.7882], ["N", 0.5244, 0.011, 0.6655], ["Zr", 0.9048, 0.6777, 0.8092], ["O", 0.3173, 0.8036, 0.7023], ["O", 0.0127, 0.8522, 0.9047], ["Zr", 0.2227, 0.3823, 0.7107], ["N", 0.1777, 0.8404, 0.6634], ["O", 0.6803, 0.487, 0.91], ["N", 0.477, 0.4924, 0.9572], ["N", 0.6555, 0.8291, 0.6651], ["Zr", 0.8376, 0.5028, 0.6846], ["O", 0.4039, 0.3927, 0.896], ["O", 0.0128, 0.0241, 0.6596], ["Zr", 0.6782, 0.2818, 0.8177], ["Zr", 0.1207, 0.7776, 0.8639], ["Zr", 0.3657, 0.0057, 0.6873], ["Zr", 0.9728, 0.4576, 0.8695], ["Zr", 0.1888, 0.0088, 0.9302], ["O", 0.8693, 0.0403, 0.8761], ["Zr", 0.3963, 0.7128, 0.7367], ["O", 0.6881, 0.651, 0.7665], ["O", 0.5071, 0.4824, 0.8462], ["O", 0.6563, 0.3521, 0.6628], ["Zr", 0.6382, 0.6817, 0.6947], ["O", 0.5322, 0.0468, 0.8883], ["O", 0.9422, 0.4543, 0.6582], ["P", 0.3818, 0.0154, 0.8894], ["O", 0.6461, 0.4965, 0.7105], ["O", 0.9928, 0.3204, 0.7267], ["N", 0.8383, 0.3238, 0.9037], ["O", 0.614, 0.8253, 0.7238], ["P", 0.9931, 0.1875, 0.7395], ["N", 0.8549, 0.0764, 0.7541], ["O", 0.6373, 0.3437, 0.858], ["N", 0.6706, 0.8437, 0.9579], ["Zr", 0.4868, 0.3439, 0.685], ["O", 0.1751, 0.8487, 0.9607], ["O", 0.5028, 0.1883, 0.7135], ["Zr", 0.0735, 0.1795, 0.8664]]}, "definitions": "The barrier for holes is the channel's valence edge less the insulator's, and that for electrons is the insulator's conduction edge less the channel's. By our own rule, the glass's valence edge passes over one filled level for every 20 anions, which in oxides usually puts it 0.2 to 0.7 eV under the highest, and with nitrogen can put it further. Its conduction edge passes over up to as many empty levels that are spread over fewer than ten atoms.", "run_times": ["r²SCAN and HSE06 on the channel's crystal (4 atoms): 11 s on 16 vCPUs (Intel Xeon).", "melt, quench and vibrations of the glass with PET-MAD, 6 runs (99 atoms): 2,165 to 2,662 s each on 4 vCPUs (AMD EPYC).", "r²SCAN relaxation of the glass in the DFT code, 6 runs (99 atoms): 220 to 356 s each on 16 vCPUs (AMD EPYC, Intel Xeon).", "levels of the glass in the DFT code, once with HSE06 and twice with dielectric-dependent PBE0, 6 runs (99 atoms): 298 to 608 s each on 16 vCPUs (Intel Xeon).", "melt and quench of the insulator on the channel with PET-MAD, 10 runs (289 atoms): 1,071 to 1,957 s each on 16 vCPUs (AMD EPYC).", "r²SCAN relaxation of the stack in the DFT code, 10 runs (379 atoms): 450 to 941 s each on 16 vCPUs (Intel Xeon)."]}